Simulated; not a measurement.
{"formula": "YCuO3", "space_group": "Pnma", "property": "electronic permittivity and Born charges", "method": {"name": "HSE06 perturbation theory, with the ions held, on the structure from r²SCAN", "program": "dft", "known_error": "In our tests of HSE06 on 19 crystals without moments, the electronic permittivity was typically 2% from the measured one, and at worst 35% too low."}, "notes": ["The indices and the reflectance, at normal incidence, hold well below the gap and above the vibrations, and the polarisability is by Clausius and Mossotti's relation. A single permittivity is a mean over directions, and the single index and the reflectance follow from the mean electronic permittivity. The principal indices are listed lowest first, and the birefringence is their spread.", "Tensors have x along a and y in the plane of a and b, and a Born tensor is that of the atom at its site's listed position, with a row for each direction of the field. An element's sites are numbered in the structure's order.", "The structure's stability wasn't tested in HSE06."], "caution": "Some of these results are doubtful; see the notes after them.", "structure": {"cell": {"a": 6.22, "b": 6.959, "c": 5.199}, "sites": [["Y", "4c", 0.1039, 0.25, 0.4757], ["Cu", "4a", 0, 0, 0], ["O", "4c", 0.4555, 0.25, 0.6192], ["O", "8d", 0.155, 0.5495, 0.7074]], "relaxed_in": "r²SCAN", "starting_structure": "a calculated one from the Materials Project"}, "values": {"electronic_permittivity": 6.2, "refractive_index": 2.49, "principal_refractive_indices": [2.287, 2.479, 2.687], "birefringence": 0.4, "reflectance_below_the_gap": 0.182, "electronic_polarisability_Å3_per_formula_unit": 8.52, "electronic_permittivity_tensor": [[5.23, 0, 0], [0, 7.22, 0], [0, 0, 6.15]], "born_charges_e": [{"site": "Y", "mean": 3.76, "tensor": [[3.6, 0, -0.41], [0, 3.6, 0], [1.13, 0, 4.09]]}, {"site": "Cu", "mean": 2.29, "tensor": [[1.81, -0.21, -0.23], [-0.57, 2.93, -0.96], [0.01, 0.22, 2.14]]}, {"site": "O1", "mean": -1.91, "tensor": [[-1.44, 0, 0.23], [0, -3.12, 0], [0.04, 0, -1.16]]}, {"site": "O2", "mean": -2.07, "tensor": [[-1.99, 0.14, 0.39], [0.1, -1.71, -0.04], [-0.1, 0.05, -2.53]]}]}, "ground_state": {"method": "r²SCAN", "program": "dft", "energy_above_hull_meV_per_atom": 31, "magnetic_order": "none"}, "notes_on_the_results": {"notes": ["Where the gap without exact exchange is narrow or closed, as it is here, HSE06's electronic permittivity can be far off.", "The remaining notes are on the crystal's structure and ground state.", "Another structure of this formula, one from Alexandria in space group Pbcm, lies 23 meV per atom below the crystal.", "In r²SCAN, a gap as narrow as this crystal's is often half the real one, or less."]}, "run_times": {"this_property": ["HSE06 single point (20 atoms, 48 k-points): 25 s on 16 vCPUs (Intel Xeon).", "HSE06 DFPT permittivity and Born charges with their ground state (20 atoms, 48 k-points, further k-points of its own for the field's response): 2.2 min on 32 vCPUs (Intel Xeon).", "Together these used 78 vCPU-minutes."]}}